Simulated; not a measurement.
{"formula": "Ba2Nb6O15(TeO3)2", "space_group": "C2/m", "property": "Seebeck coefficient against doping and temperature", "of": {"carriers": "holes"}, "method": {"name": "Boltzmann equation at a constant relaxation time, on HSE06's bands with spin–orbit coupling, as our own script fitted them to its levels and r²SCAN's", "program": "The DFT code and BoltzTraP2 26.3.1", "known_error": "In our only tests with gaps over 1 eV in r²SCAN, on three oxides and TiCoSb, whose gaps reach 2.2 eV, it fell short of all 14 measured coefficients, typically by a third."}, "notes": ["BoltzTraP2 interpolated the bands from 331 k-points that symmetry leaves distinct, and misses further points near the edges by about 2 meV.", "Each mass is that of one parabolic band with as many holes and the same conductivity or Seebeck coefficient.", "While one sign of carrier conducts, the coefficient depends on how the relaxation time changes with energy, and not on its length. The second set of values has scattering in proportion to the density of states, which in doped crystals missed measurements by more, nearly always falling short, and sometimes had the wrong sign.", "Doping only moves the Fermi level in the static crystal's bands, which is crude at 10²¹ per cm³. Phonon drag and polarons are left out, and whether the crystal can be so doped or so heated isn't calculated.", "The remaining notes are on the crystal's structure and ground state.", "The gap in r²SCAN is typically 20 to 30% too narrow, by our tests."], "caution": "Some of these results are doubtful; see the notes after them.", "structure": {"cell": {"a": 16.757, "b": 5.705, "c": 9.645, "beta": 96.78}, "sites": [["Ba", "4i", 0.1393, 0, 0.5285], ["Nb", "4i", 0.0982, 0, 0.9155], ["Nb", "4i", 0.3234, 0, 0.8308], ["Nb", "4i", 0.4808, 0, 0.3369], ["Te", "4i", 0.2746, 0, 0.2493], ["O", "2a", 0, 0, 0], ["O", "4h", 0, 0.2788, 0.5], ["O", "4i", 0.2095, 0, 0.8496], ["O", "4i", 0.358, 0, 0.3975], ["O", "4i", 0.4183, 0, 0.7209], ["O", "8j", 0.0659, 0.2408, 0.7788], ["O", "8j", 0.145, 0.2489, 0.0535], ["O", "8j", 0.2183, 0.2407, 0.331]], "relaxed_in": "r²SCAN", "starting_structure": "a measured one from the Crystallography Open Database"}, "values": {"net_doping_per_cm3": [1e+18, 1e+19, 1e+20, 1e+21], "seebeck_coefficient_microvolt_per_K": {"300 K": [683, 485, 294, 136], "600 K": [773, 574, 377, 184], "900 K": [810, 612, 413, 216]}, "seebeck_coefficient_with_scattering_by_density_of_states_microvolt_per_K": {"300 K": [591, 393, 202, 68], "600 K": [709, 511, 315, 138], "900 K": [765, 566, 369, 179]}, "seebeck_coefficient_by_axis_microvolt_per_K": {"best conducting": {"300 K": [700, 502, 311, 146], "600 K": [775, 577, 379, 181], "900 K": [796, 598, 399, 198]}, "second": {"300 K": [650, 452, 260, 109], "600 K": [760, 562, 366, 183], "900 K": [830, 631, 434, 246]}, "third": {"300 K": [676, 479, 290, 122], "600 K": [822, 624, 428, 252], "900 K": [907, 709, 512, 322]}}, "conductivity_over_relaxation_time_1e18_per_ohm_m_s": {"300 K": [0.0075, 0.075, 0.71, 5.5], "600 K": [0.005, 0.05, 0.49, 4.4], "900 K": [0.0039, 0.039, 0.39, 3.6]}, "conductivity_over_relaxation_time_by_axis_1e18_per_ohm_m_s": {"best conducting": {"300 K": [0.015, 0.14, 1.4, 12], "600 K": [0.011, 0.11, 1.1, 9.6], "900 K": [0.0081, 0.081, 0.8, 7.4]}, "second": {"300 K": [0.0073, 0.073, 0.67, 4.1], "600 K": [0.0039, 0.039, 0.38, 3.2], "900 K": [0.0031, 0.031, 0.31, 2.9]}, "third": {"300 K": [0.00063, 0.0063, 0.06, 0.46], "600 K": [0.00046, 0.0046, 0.046, 0.43], "900 K": [0.00052, 0.0052, 0.052, 0.53]}}, "fermi_level_below_the_valence_band_top_eV": {"300 K": [-0.14, -0.08, -0.02, 0.06], "600 K": [-0.35, -0.23, -0.11, 0.02], "900 K": [-0.58, -0.4, -0.22, -0.03]}, "conductivity_mass_in_electron_masses": {"300 K": [3.8, 3.8, 4.0, 5.1], "600 K": [5.6, 5.7, 5.7, 6.4], "900 K": [7.2, 7.2, 7.3, 7.8]}, "seebeck_mass_in_electron_masses": {"300 K": [4.3, 4.4, 4.5, 5.3], "600 K": [4.3, 4.3, 4.3, 4.2], "900 K": [3.9, 3.9, 3.9, 3.7]}, "highest_power_factor_over_relaxation_time_1e10_W_per_m_K2_s": {"300 K": 10, "600 K": 15, "900 K": 17}, "doping_at_that_power_factor_per_cm3": {"300 K": 8e+20, "600 K": 1e+21, "900 K": 1e+21}, "seebeck_coefficient_at_that_power_factor_microvolt_per_K": {"300 K": 148, "600 K": 184, "900 K": 216}, "gap_of_these_bands_eV": 3.68}, "ground_state": {"method": "r²SCAN", "program": "dft", "energy_above_hull_meV_per_atom": 0, "magnetic_order": "none"}, "notes_on_the_results": {"notes": ["The bands are r²SCAN's, corrected by a fit to HSE06's own levels at 48 k-points. Near the edges the fit misses a point that is left out of it by about 9 meV, on average.", "The bands have a gap of 3.68 eV, against a gap of 2.73 eV in r²SCAN with spin–orbit coupling.", "Within 0.3 eV of their top, the valence bands have maxima at the zone-boundary point k = (1, 0, −0.5) (one valley), at the zone-boundary point k = (1, 0, 0) (one valley, 0.22 eV lower), at the zone-boundary point k = (1, 0, −0.5) (one valley, 0.24 eV lower) and at a point near k = (0.01, 0.26, −0.5) (2 valleys, 0.26 eV lower). Here k is in the reciprocal axes of the conventional cell. Near the valence band's top the fit misses one of HSE06's own levels by 32 meV, so a valley there may be only the fit's, and the holes' masses and coefficients may be well off. Valleys with a barrier of under 15 meV between them count as one.", "The values without an axis are for grains of all orientations side by side. In so low a symmetry the axes are the conductivity's principal ones, which are found anew at each doping and temperature. It can conduct under 5% as well along the third as it does at best, so the coefficient there is of little use.", "The highest power factor is sought among the dopings of 10¹⁷ to 10²¹ per cm³ that give the coefficient the carriers' own sign, and leave the Fermi level within 0.5 eV of the gap. At 600 and 900 K it is still rising at one of those limits."]}, "run_times": {"this_property": ["r²SCAN+SOC single point with band energies, 12 runs (31 atoms, 24 k-points): from 30 s (bands at 4 k-points) to 2.2 min (bands at 53 k-points) on 16 vCPUs (Intel Xeon), summing to 16 min.", "Gaussian-process model of a hybrid's correction to the bands, 4 runs: 3 to 4 s each on 4 vCPUs (AMD EPYC), summing to 15 s.", "HSE06+SOC single point with band energies, 7 runs (31 atoms, 10 k-points, bands at 6 k-points, light settings): 1.9 to 4.3 min each on 32 vCPUs (Intel Xeon), summing to 21 min.", "BoltzTraP2, band interpolation and Boltzmann transport (31 atoms, 24 bands, 331 irreducible k-points): 7 s on 4 vCPUs (AMD EPYC).", "BoltzTraP2, band interpolation and search for valleys (31 atoms, 24 bands, 331 irreducible k-points): 4 s on 4 vCPUs (AMD EPYC).", "Together these used 15 vCPU-hours."]}}